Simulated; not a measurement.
{"material": "LaNi₃ on 6H-SiC(0001)", "family": "contacts to silicon carbide", "design": {"semiconductor": "6H-SiC", "face": "(0001)", "contact": "LaNi3"}, "name": "LaNi₃ on 6H-SiC(0001)", "semiconductor": "6H-SiC", "semiconductor_face": "(0001)", "contact": "LaNi3", "contact_structure": "relaxed from COD 1539220", "contact_space_group": "R-3m", "spin": "none, so any magnetic order is left out", "terminating_element": null, "segregated_element": null, "method": "Periodic cells of alternating semiconductor and contact, each with two interfaces and its own orientation of the contact, which takes the strain. The learned potential PET-MAD chose each cell's endings and arrangement. Our DFT code then relaxed all but the semiconductor's middle in r²SCAN (PAW, 480 eV). A barrier joins r²SCAN's Fermi level to the bulk's HSE06 band edges through the electrostatic potential in that middle, with spin–orbit coupling in the valence edge. It is the named face's, and the interface energy is the mean of that face's and the opposite one's. The interface energy is against the bulk semiconductor and the strained contact, whose strain energy is the learned potential's, at the chemical potentials given, which are in the middle of any range that is left free, and against the pure element for any added atoms. That with no reservoir has each cell at the potentials that favour it least, of those that the two crystals allow. A relaxation has settled once its forces are under 0.12 eV/Å and the next step promises under 0.03 eV, or once they are under 0.35 eV/Å and two steps have gained under 0.03 eV.", "check_against_measurements": {"summary": "This method failed its comparison with measurements on such contacts. Against 8 published barriers of cleanly laid or reacted contacts on bare 6H-SiC, it was 0.39 eV off (root mean square), and 0.18 eV too high on average. Seven more, on oxygen-covered 3C-SiC, were 0.71 eV too low. Over all 15, the difference between two contacts was 0.51 eV off, which is worse than the 0.41 eV of predicting none, and had the right sign in only 12 of 23 pairs that differ by 0.2 eV or more. Most compounds, and interface energies, are unchecked. The calculated gaps are 0.11 to 0.14 eV under the measured ones in Hara's thesis (Kyoto University). So these values are this method's, and aren't known to be a real contact's.", "properties": {}}, "notes": ["on this polar face the barrier is rough, as the potential's slope in the semiconductor's middle is followed in a straight line to the face", "every interface is clean and at 0 K; the search lets the outer 3 to 4 Å of each crystal mix, which for a reactive metal can take up most or all of the contact, as that may be only 11 Å thick", "the search is short and can miss the lowest arrangement, and the barriers have no image lowering or band bending", "the k-mesh is shifted to leave out the zone's centre, so states at a band's very edge aren't sampled; a negative barrier means that the Fermi level lies in the band, and its size is rough", "VASP supplied the band edges' small steps from the k-mesh to the true extrema, and the spin–orbit shift", "the search could add or remove outer atoms, so the element that meets the contact needn't be the one that usually ends this face"], "caution": "Some of these results are doubtful; see the notes after them.", "electron_barrier_eV": 1.09, "hole_barrier_eV": 1.82, "hse06_band_gap_eV": 2.91, "interface_energy_J_per_m2": 0.93, "interface_energy_with_no_reservoir_J_per_m2": 1.28, "values_are": "means over the cells", "cells_without_a_result": 0, "barrier_standard_error_eV": 0.16, "barrier_standard_error_is": "from the 0.27 eV by which such a contact's cells usually scatter", "chemical_potentials_against_the_elements_eV": {"Si": -0.36, "C": -0.36, "La": -0.52, "Ni": -0.17}, "cells": [{"contact_face": "(01-12)", "contact_strains_percent": [6.3, 5.1], "area_angstrom2": 49.2, "formula": "C48La9Ni28Si53", "electron_barrier_eV": 0.91, "hole_barrier_eV": 2.0, "interface_energy_J_per_m2": 1.03, "rough_electron_barrier_at_the_opposite_face_eV": 2.0, "k_mesh": [6, 4, 1], "largest_force_eV_per_angstrom": 0.056, "relaxation_settled": true, "thickest_mixed_layer_angstrom": 2.2, "contact_atoms": 37, "contact_atoms_over_3.6_angstrom_from_the_semiconductors": 17, "structure_from_the_learned_potential": {"lattice_angstrom": [[0.0, 5.329, 0.0], [-9.23, 0.0, 0.0], [3.24, 1.5, 33.444]], "species": ["La", "Ni", "Ni", "La", "Si", "Ni", "Ni", "Ni", "Ni", "Ni", "La", "Ni", "Si", "Si", "Si", "Si", "C", "C", "C", "C", "C", "C", "Si", "Si", "Si", "Si", "Si", "Si", "C", "C", "C", "C", "C", "C", "Si", "Si", "Si", "Si", "Si", "Si", "C", "C", "C", "C", "C", "C", "Si", "Si", "Si", "Si", "Si", "Si", "C", "C", "C", "C", "C", "C", "Si", "Si", "Si", "Si", "Si", "Si", "C", "C", "C", "C", "C", "C", "Si", "Si", "Si", "Si", "Si", "Si", "C", "C", "C", "C", "C", "C", "Si", "Si", "Si", "Si", "Si", "Si", "C", "C", "C", "C", "C", "C", "Si", "Si", "Si", "Si", "Si", "Si", "C", "C", "C", "C", "C", "C", "Si", "Si", "Si", "Si", "Si", "Si", "Ni", "Ni", "Ni", "Ni", "La", "La", "Ni", "Ni", "Ni", "Ni", "Ni", "Ni", "La", "Ni", "Ni", "La", "Ni", "La", "Ni", "Ni", "Ni", "Ni", "Ni", "Ni", "La", "Ni"], "cartesian_positions_angstrom": [[-4.817, 0.334, -13.932], [-0.187, 4.332, -13.296], [-2.633, 4.335, -12.938], [-1.706, 1.779, -12.477], [-6.28, 2.26, -11.97], [-6.175, 4.554, -11.503], [-8.093, 0.667, -11.38], [-4.201, 3.1, -11.383], [-3.983, 0.394, -11.263], [-8.256, 3.284, -11.363], [-1.514, 4.531, -10.31], [-5.916, 1.342, -9.855], [-9.078, 1.867, -9.825], [-3.458, 1.827, -9.717], [-7.5, 4.687, -9.709], [-4.831, 4.474, -9.684], [-9.218, 1.788, -7.923], [-3.09, 1.758, -7.876], [-6.144, 1.745, -7.873], [-7.679, 4.445, -7.858], [-4.622, 4.399, -7.828], [-1.542, 4.446, -7.794], [-7.654, 2.643, -7.28], [-1.547, 2.677, -7.285], [-4.644, 2.618, -7.228], [-3.07, 5.304, -7.23], [-0.015, -0.001, -7.25], [-6.141, 0.018, -7.21], [-6.15, 5.334, -5.318], [-7.7, 2.685, -5.355], [-3.095, 5.35, -5.332], [-4.622, 2.663, -5.337], [-0.002, 0.005, -5.341], [-1.529, 2.638, -5.375], [-7.694, 4.452, -4.718], [0.005, 1.78, -4.728], [-4.613, 4.436, -4.716], [-6.165, 1.79, -4.722], [-1.553, 4.425, -4.74], [-3.076, 1.791, -4.724], [-7.692, 4.441, -2.831], [0.0, 1.776, -2.831], [-4.615, 4.441, -2.831], [-6.153, 1.776, -2.831], [-1.538, 4.441, -2.831], [-3.077, 1.776, -2.831], [0.0, 3.553, -2.204], [-1.538, 0.888, -2.204], [-6.153, 3.553, -2.204], [-7.692, 0.888, -2.204], [-3.077, 3.553, -2.204], [-4.615, 0.888, -2.204], [0.0, 3.553, -0.317], [-1.538, 0.888, -0.317], [-6.153, 3.553, -0.317], [-7.692, 0.888, -0.317], [-3.077, 3.553, -0.317], [-4.615, 0.888, -0.317], [-6.153, 5.329, 0.314], [-7.692, 2.664, 0.314], [-3.077, 5.329, 0.314], [-4.615, 2.664, 0.314], [0.0, 0.0, 0.314], [-1.538, 2.664, 0.314], [-6.153, 5.329, 2.206], [-7.692, 2.664, 2.206], [-3.077, 5.329, 2.206], [-4.615, 2.664, 2.206], [0.0, 0.0, 2.206], [-1.538, 2.664, 2.206], [0.0, 3.553, 2.831], [-1.538, 0.888, 2.831], [-6.153, 3.553, 2.831], [-7.692, 0.888, 2.831], [-3.077, 3.553, 2.831], [-4.615, 0.888, 2.831], [-0.009, 3.553, 4.724], [-1.539, 0.885, 4.728], [-6.156, 3.55, 4.724], [-7.7, 0.881, 4.722], [-3.071, 3.552, 4.723], [-4.622, 0.884, 4.723], [-7.696, 4.433, 5.343], [0.002, 1.778, 5.348], [-4.615, 4.434, 5.342], [-6.16, 1.774, 5.35], [-1.542, 4.443, 5.35], [-3.087, 1.775, 5.343], [-1.542, 4.44, 7.231], [-9.227, 1.772, 7.244], [-7.693, 4.416, 7.24], [-3.081, 1.761, 7.244], [-4.623, 4.428, 7.242], [-6.144, 1.79, 7.263], [-1.542, 2.663, 7.828], [-9.229, 5.315, 7.841], [-3.089, 5.31, 7.862], [-6.158, 5.329, 7.845], [-7.686, 2.655, 7.912], [-4.606, 2.671, 7.917], [-1.542, 2.66, 9.697], [-0.004, 5.31, 9.724], [-3.112, 5.315, 9.751], [-6.159, 0.013, 9.724], [-7.655, 2.666, 9.877], [-4.608, 2.686, 9.889], [-0.018, 1.758, 10.297], [-1.565, 4.424, 10.341], [-3.048, 1.748, 10.343], [-7.676, 4.505, 10.424], [-6.098, 1.701, 10.523], [-4.661, 4.525, 10.527], [-1.524, 2.612, 11.789], [-0.121, 0.035, 11.841], [-2.845, 0.085, 12.013], [-5.654, 5.421, 12.639], [-7.856, 2.612, 12.912], [-4.229, 2.691, 13.092], [-1.199, 4.114, 13.673], [-1.12, 1.367, 13.773], [-8.107, 5.27, 13.921], [-6.214, 4.074, 14.776], [-6.285, 1.383, 14.855], [-8.927, 3.144, 15.231], [-3.292, -0.025, 14.935], [-2.021, 2.7, 15.692], [-4.524, 2.73, 16.134], [-9.3, 0.394, 16.444], [-7.08, 2.9, 16.697], [-5.736, 0.126, 17.155], [-0.306, 3.185, 17.526], [-3.005, 1.185, 17.453], [-2.771, 3.972, 17.581], [-7.749, 1.726, 18.628], [-7.855, 4.45, 18.666], [-1.266, -0.847, 19.522], [-4.969, 2.816, 19.129], [-3.712, -0.207, 19.69]]}, "structure_relaxed_in_r2scan": {"lattice_angstrom": [[0.0, 5.329, 0.0], [-9.23, 0.0, 0.0], [3.465, 1.322, 33.483]], "species": ["La", "Ni", "Ni", "La", "Si", "Ni", "Ni", "Ni", "Ni", "Ni", "La", "Ni", "Si", "Si", "Si", "Si", "C", "C", "C", "C", "C", "C", "Si", "Si", "Si", "Si", "Si", "Si", "C", "C", "C", "C", "C", "C", "Si", "Si", "Si", "Si", "Si", "Si", "C", "C", "C", "C", "C", "C", "Si", "Si", "Si", "Si", "Si", "Si", "C", "C", "C", "C", "C", "C", "Si", "Si", "Si", "Si", "Si", "Si", "C", "C", "C", "C", "C", "C", "Si", "Si", "Si", "Si", "Si", "Si", "C", "C", "C", "C", "C", "C", "Si", "Si", "Si", "Si", "Si", "Si", "C", "C", "C", "C", "C", "C", "Si", "Si", "Si", "Si", "Si", "Si", "C", "C", "C", "C", "C", "C", "Si", "Si", "Si", "Si", "Si", "Si", "Ni", "Ni", "Ni", "Ni", "La", "La", "Ni", "Ni", "Ni", "Ni", "Ni", "Ni", "La", "Ni", "Ni", "La", "Ni", "La", "Ni", "Ni", "Ni", "Ni", "Ni", "Ni", "La", "Ni"], "cartesian_positions_angstrom": [[-4.886, -0.005, -14.083], [-0.339, 4.354, -13.272], [-2.783, 4.355, -12.826], [-1.682, 1.745, -12.41], [-6.161, 2.155, -12.031], [-6.146, 4.4, -11.389], [-8.017, 0.54, -11.656], [-4.146, 3.118, -11.211], [-4.217, 0.614, -11.308], [-8.197, 3.167, -11.367], [-1.472, 4.423, -10.304], [-6.275, 1.372, -9.861], [-8.821, 1.716, -9.794], [-3.202, 1.779, -9.719], [-7.566, 4.683, -9.711], [-4.751, 4.612, -9.659], [-9.204, 1.78, -7.912], [-3.087, 1.782, -7.859], [-6.158, 1.76, -7.874], [-7.684, 4.443, -7.859], [-4.63, 4.448, -7.827], [-1.541, 4.451, -7.812], [-7.663, 2.654, -7.262], [-1.526, 2.686, -7.273], [-4.647, 2.649, -7.254], [-3.057, 5.32, -7.229], [-0.017, -0.003, -7.245], [-6.163, 0.036, -7.21], [-6.155, 5.329, -5.323], [-7.692, 2.671, -5.35], [-3.084, 5.332, -5.334], [-4.617, 2.667, -5.347], [0.009, 0.008, -5.343], [-1.533, 2.653, -5.358], [-7.692, 4.442, -4.72], [0.004, 1.779, -4.725], [-4.618, 4.44, -4.718], [-6.155, 1.781, -4.722], [-1.535, 4.439, -4.734], [-3.076, 1.778, -4.726], [-7.692, 4.441, -2.831], [0.0, 1.776, -2.831], [-4.615, 4.441, -2.831], [-6.153, 1.776, -2.831], [-1.538, 4.441, -2.831], [-3.077, 1.776, -2.831], [0.0, 3.553, -2.204], [-1.538, 0.888, -2.204], [-6.153, 3.553, -2.204], [-7.692, 0.888, -2.204], [-3.077, 3.553, -2.204], [-4.615, 0.888, -2.204], [0.0, 3.553, -0.317], [-1.538, 0.888, -0.317], [-6.153, 3.553, -0.317], [-7.692, 0.888, -0.317], [-3.077, 3.553, -0.317], [-4.615, 0.888, -0.317], [-6.153, 5.329, 0.314], [-7.692, 2.664, 0.314], [-3.077, 5.329, 0.314], [-4.615, 2.664, 0.314], [0.0, 0.0, 0.314], [-1.538, 2.664, 0.314], [-6.153, 5.329, 2.206], [-7.692, 2.664, 2.206], [-3.077, 5.329, 2.206], [-4.615, 2.664, 2.206], [0.0, 0.0, 2.206], [-1.538, 2.664, 2.206], [0.0, 3.553, 2.831], [-1.538, 0.888, 2.831], [-6.153, 3.553, 2.831], [-7.692, 0.888, 2.831], [-3.077, 3.553, 2.831], [-4.615, 0.888, 2.831], [-0.002, 3.558, 4.72], [-1.541, 0.898, 4.725], [-6.158, 3.554, 4.723], [-7.689, 0.891, 4.73], [-3.083, 3.558, 4.719], [-4.622, 0.89, 4.727], [-7.694, 4.441, 5.349], [0.005, 1.784, 5.344], [-4.623, 4.44, 5.347], [-6.155, 1.786, 5.361], [-1.544, 4.448, 5.33], [-3.088, 1.783, 5.342], [-1.55, 4.45, 7.215], [-9.224, 1.788, 7.242], [-7.698, 4.444, 7.245], [-3.095, 1.787, 7.237], [-4.629, 4.445, 7.239], [-6.154, 1.796, 7.266], [-1.549, 2.672, 7.819], [-9.241, 5.332, 7.838], [-3.096, 5.332, 7.838], [-6.161, 5.344, 7.87], [-7.685, 2.68, 7.913], [-4.621, 2.687, 7.915], [-1.552, 2.673, 9.691], [-0.024, 5.332, 9.718], [-3.121, 5.33, 9.721], [-6.169, 0.022, 9.74], [-7.675, 2.689, 9.86], [-4.612, 2.701, 9.86], [-0.025, 1.784, 10.306], [-1.588, 4.44, 10.319], [-3.069, 1.756, 10.346], [-7.69, 4.521, 10.444], [-6.11, 1.737, 10.514], [-4.663, 4.524, 10.523], [-1.566, 2.661, 11.809], [-0.166, 0.047, 11.836], [-2.854, 0.038, 12.054], [-5.627, 5.325, 12.679], [-7.844, 2.588, 12.894], [-4.291, 2.656, 13.093], [-1.156, 4.074, 13.726], [-1.105, 1.405, 13.807], [-8.045, 5.257, 13.804], [-6.283, 4.045, 14.869], [-6.31, 1.404, 14.919], [-8.883, 3.097, 15.302], [-3.275, -0.028, 14.929], [-1.984, 2.725, 15.754], [-4.52, 2.762, 16.15], [-9.128, 0.379, 16.298], [-7.076, 2.873, 16.827], [-5.722, 0.101, 17.232], [-0.325, 3.147, 17.617], [-3.044, 1.229, 17.397], [-2.671, 3.998, 17.698], [-7.735, 1.623, 18.732], [-7.893, 4.362, 18.766], [-1.186, -1.333, 19.821], [-4.792, 2.792, 19.116], [-3.698, -0.19, 19.837]]}}, {"contact_face": "(0001)", "contact_strains_percent": [6.3, 6.3], "area_angstrom2": 24.6, "formula": "C25La5Ni16Si27", "electron_barrier_eV": 1.19, "hole_barrier_eV": 1.72, "interface_energy_J_per_m2": 0.89, "rough_electron_barrier_at_the_opposite_face_eV": 1.35, "k_mesh": [6, 6, 1], "largest_force_eV_per_angstrom": 0.116, "relaxation_settled": true, "thickest_mixed_layer_angstrom": 1.4, "contact_atoms": 21, "contact_atoms_over_3.6_angstrom_from_the_semiconductors": 11, "structure_from_the_learned_potential": {"lattice_angstrom": [[0.0, 5.329, 0.0], [-4.615, -2.664, 0.0], [0.502, 2.289, 35.767]], "species": ["La", "Ni", "La", "Ni", "Ni", "Ni", "Si", "Si", "Si", "C", "C", "C", "Si", "Si", "Si", "C", "C", "C", "Si", "Si", "Si", "C", "C", "C", "Si", "Si", "Si", "C", "C", "C", "Si", "Si", "Si", "C", "C", "C", "Si", "Si", "Si", "C", "C", "C", "Si", "Si", "Si", "C", "C", "C", "Si", "Si", "Si", "C", "C", "C", "Si", "Si", "Si", "Ni", "Ni", "Ni", "C", "La", "Ni", "La", "Ni", "Ni", "Ni", "Ni", "La", "Ni", "Ni", "Ni", "Ni"], "cartesian_positions_angstrom": [[-1.547, 0.882, -13.888], [-0.004, 3.55, -13.249], [-3.081, 3.549, -12.657], [-1.085, 2.513, -11.12], [-3.177, 0.467, -11.122], [-0.358, 5.009, -11.12], [-1.861, -1.014, -9.74], [-4.347, -1.106, -9.739], [-3.026, 2.115, -9.739], [-4.61, -0.901, -7.865], [-3.07, 1.786, -7.865], [-1.552, -0.887, -7.865], [-3.08, 0.006, -7.239], [-0.006, -0.007, -7.24], [-1.531, 2.663, -7.24], [-3.079, 0.004, -5.348], [-0.004, -0.003, -5.348], [-1.536, 2.663, -5.348], [0.0, 1.775, -4.717], [-1.54, 4.44, -4.717], [-3.077, 1.777, -4.717], [0.0, 1.776, -2.831], [-1.538, 4.441, -2.831], [-3.077, 1.776, -2.831], [-1.538, 0.888, -2.204], [-3.077, -1.776, -2.204], [0.0, 3.553, -2.204], [-1.538, 0.888, -0.317], [-3.077, -1.776, -0.317], [0.0, 3.553, -0.317], [-3.077, 0.0, 0.314], [0.0, 0.0, 0.314], [-1.538, 2.664, 0.314], [-3.077, 0.0, 2.206], [0.0, 0.0, 2.206], [-1.538, 2.664, 2.206], [-1.538, 0.888, 2.831], [-3.077, -1.776, 2.831], [0.0, 3.553, 2.831], [-1.539, 0.889, 4.724], [-3.077, -1.775, 4.724], [0.001, 3.555, 4.723], [-0.002, 1.778, 5.345], [-1.537, 4.44, 5.345], [-3.076, 1.779, 5.347], [-4.621, -0.884, 7.239], [-1.535, 4.436, 7.239], [-3.074, 1.779, 7.244], [-3.074, -0.005, 7.851], [-4.617, 2.67, 7.861], [-1.54, 2.666, 7.876], [-3.074, -0.007, 9.746], [-0.01, 0.018, 9.766], [-1.556, 2.678, 9.785], [-3.123, 1.757, 10.376], [-4.602, -0.868, 10.393], [-1.535, -0.869, 10.454], [-1.514, 2.423, 11.968], [-3.76, 0.94, 12.501], [-1.596, -0.406, 12.68], [-2.104, 1.309, 13.314], [-3.939, -1.863, 13.66], [-2.533, 0.577, 14.882], [-0.965, 3.291, 15.207], [-1.01, 0.531, 16.742], [-3.347, 1.883, 16.74], [-3.35, -0.828, 16.733], [-4.123, -2.154, 18.605], [-1.047, 3.173, 18.573], [-2.578, 0.516, 18.63], [-3.353, -0.841, 20.494], [-3.368, 1.854, 20.499], [-1.027, 0.514, 20.5]]}, "structure_relaxed_in_r2scan": {"lattice_angstrom": [[0.0, 5.329, 0.0], [-4.615, -2.664, 0.0], [0.494, 2.291, 35.797]], "species": ["La", "Ni", "La", "Ni", "Ni", "Ni", "Si", "Si", "Si", "C", "C", "C", "Si", "Si", "Si", "C", "C", "C", "Si", "Si", "Si", "C", "C", "C", "Si", "Si", "Si", "C", "C", "C", "Si", "Si", "Si", "C", "C", "C", "Si", "Si", "Si", "C", "C", "C", "Si", "Si", "Si", "C", "C", "C", "Si", "Si", "Si", "C", "C", "C", "Si", "Si", "Si", "Ni", "Ni", "Ni", "C", "La", "Ni", "La", "Ni", "Ni", "Ni", "Ni", "La", "Ni", "Ni", "Ni", "Ni"], "cartesian_positions_angstrom": [[-1.54, 0.886, -13.832], [-0.002, 3.552, -13.28], [-3.077, 3.55, -12.686], [-1.062, 2.543, -11.092], [-3.206, 0.476, -11.097], [-0.351, 4.978, -11.098], [-1.895, -1.008, -9.735], [-4.336, -1.137, -9.734], [-3.004, 2.142, -9.735], [-4.611, -0.902, -7.865], [-3.069, 1.787, -7.866], [-1.554, -0.887, -7.866], [-3.08, 0.005, -7.242], [-0.005, -0.006, -7.242], [-1.533, 2.663, -7.243], [-3.079, 0.003, -5.344], [-0.003, -0.004, -5.344], [-1.535, 2.664, -5.344], [0.0, 1.775, -4.722], [-1.54, 4.44, -4.722], [-3.077, 1.777, -4.722], [0.0, 1.776, -2.831], [-1.538, 4.441, -2.831], [-3.077, 1.776, -2.831], [-1.538, 0.888, -2.204], [-3.077, -1.776, -2.204], [0.0, 3.553, -2.204], [-1.538, 0.888, -0.317], [-3.077, -1.776, -0.317], [0.0, 3.553, -0.317], [-3.077, 0.0, 0.314], [0.0, 0.0, 0.314], [-1.538, 2.664, 0.314], [-3.077, 0.0, 2.206], [0.0, 0.0, 2.206], [-1.538, 2.664, 2.206], [-1.538, 0.888, 2.831], [-3.077, -1.776, 2.831], [0.0, 3.553, 2.831], [-1.537, 0.889, 4.719], [-3.076, -1.773, 4.719], [0.003, 3.555, 4.718], [-0.002, 1.78, 5.346], [-1.535, 4.44, 5.347], [-3.073, 1.781, 5.347], [-4.619, -0.882, 7.233], [-1.532, 4.438, 7.236], [-3.072, 1.783, 7.235], [-3.072, 0.0, 7.851], [-4.613, 2.673, 7.866], [-1.538, 2.667, 7.886], [-3.071, -0.002, 9.726], [-0.008, 0.022, 9.758], [-1.553, 2.678, 9.796], [-3.135, 1.754, 10.392], [-4.588, -0.866, 10.407], [-1.54, -0.855, 10.451], [-1.513, 2.433, 11.975], [-3.763, 0.931, 12.512], [-1.632, -0.421, 12.68], [-2.1, 1.312, 13.325], [-3.983, -1.925, 13.691], [-2.542, 0.563, 14.888], [-0.96, 3.276, 15.185], [-0.996, 0.536, 16.75], [-3.351, 1.894, 16.744], [-3.354, -0.858, 16.715], [-4.108, -2.139, 18.614], [-1.045, 3.172, 18.589], [-2.59, 0.501, 18.62], [-3.366, -0.84, 20.499], [-3.357, 1.865, 20.495], [-1.022, 0.507, 20.494]]}}, {"contact_face": "(0001)", "contact_strains_percent": [-6.2, -6.2], "area_angstrom2": 57.4, "formula": "C56La21Ni68Si63", "electron_barrier_eV": 1.18, "hole_barrier_eV": 1.73, "interface_energy_J_per_m2": 0.85, "rough_electron_barrier_at_the_opposite_face_eV": 0.9, "k_mesh": [4, 4, 1], "largest_force_eV_per_angstrom": 0.092, "relaxation_settled": true, "thickest_mixed_layer_angstrom": 0.0, "contact_atoms": 89, "contact_atoms_over_3.6_angstrom_from_the_semiconductors": 66, "structure_from_the_learned_potential": {"lattice_angstrom": [[-1.538, 7.993, 0.0], [-6.153, -5.329, 0.0], [1.038, -1.765, 44.092]], "species": ["La", "La", "La", "Ni", "Ni", "Ni", "Ni", "Ni", "Ni", "Ni", "Ni", "Ni", "Ni", "Ni", "Ni", "Ni", "Ni", "Ni", "Si", "Si", "Si", "Si", "Si", "Si", "Si", "C", "C", "C", "C", "C", "C", "C", "Si", "Si", "Si", "Si", "Si", "Si", "Si", "C", "C", "C", "C", "C", "C", "C", "Si", "Si", "Si", "Si", "Si", "Si", "Si", "C", "C", "C", "C", "C", "C", "C", "Si", "Si", "Si", "Si", "Si", "Si", "Si", "C", "C", "C", "C", "C", "C", "C", "Si", "Si", "Si", "Si", "Si", "Si", "Si", "C", "C", "C", "C", "C", "C", "C", "Si", "Si", "Si", "Si", "Si", "Si", "Si", "C", "C", "C", "C", "C", "C", "C", "Si", "Si", "Si", "Si", "Si", "Si", "Si", "C", "C", "C", "C", "C", "C", "C", "Si", "Si", "Si", "Si", "Si", "Si", "Si", "C", "C", "C", "C", "C", "C", "C", "Si", "Si", "Si", "Si", "Si", "Si", "Si", "Ni", "Ni", "Ni", "Ni", "Ni", "La", "La", "La", "Ni", "Ni", "Ni", "Ni", "Ni", "Ni", "Ni", "Ni", "Ni", "La", "La", "La", "Ni", "Ni", "Ni", "La", "La", "La", "Ni", "Ni", "Ni", "Ni", "Ni", "Ni", "Ni", "Ni", "Ni", "Ni", "Ni", "Ni", "La", "La", "La", "Ni", "Ni", "Ni", "Ni", "Ni", "Ni", "Ni", "Ni", "Ni", "Ni", "Ni", "Ni", "La", "La", "La", "Ni", "Ni", "Ni", "La", "La", "La", "Ni", "Ni", "Ni", "Ni", "Ni", "Ni", "Ni", "Ni", "Ni"], "cartesian_positions_angstrom": [[-0.57, 1.076, -13.325], [-4.941, -0.043, -13.324], [-3.719, 4.309, -13.326], [-1.539, 6.224, -13.213], [-3.084, 1.783, -13.206], [-4.618, -2.663, -13.198], [-1.051, 3.801, -13.193], [-2.341, -0.982, -13.196], [-5.835, 2.526, -13.198], [-2.679, 0.386, -11.094], [-4.483, 2.124, -11.094], [-2.074, 2.818, -11.094], [-6.139, 3.931, -11.099], [-3.416, -1.955, -11.098], [-5.832, -1.98, -11.096], [-6.408, 0.396, -11.064], [-1.76, 7.576, -11.062], [-2.609, 5.346, -11.059], [-4.599, -0.501, -9.892], [-4.293, 4.235, -9.89], [-0.341, 1.597, -9.891], [-6.178, 2.081, -9.704], [-1.261, 4.307, -9.702], [-1.794, -1.06, -9.702], [-3.077, 1.778, -9.508], [-4.612, -0.825, -7.951], [-4.562, 4.405, -7.95], [-6.21, -3.582, -7.95], [-6.166, 1.826, -7.846], [-1.577, -0.924, -7.845], [-1.489, 4.424, -7.846], [-3.076, 1.776, -7.708], [-4.616, -2.665, -7.395], [-6.132, 0.028, -7.239], [-0.036, 0.004, -7.239], [-3.063, 5.295, -7.239], [-3.094, -0.025, -7.184], [-1.509, 2.662, -7.182], [-4.629, 2.69, -7.184], [-4.617, -2.665, -5.43], [-6.148, 0.01, -5.352], [-3.083, -0.012, -5.319], [-4.623, 2.675, -5.319], [-0.013, -0.0, -5.351], [-1.526, 2.665, -5.317], [-3.073, 5.317, -5.351], [-6.14, -3.553, -4.722], [-1.532, 4.444, -4.709], [-4.622, -0.9, -4.723], [-6.16, 1.781, -4.709], [-1.54, -0.897, -4.709], [-3.078, 1.776, -4.704], [-4.624, 4.452, -4.722], [-6.153, -3.553, -2.831], [-1.538, 4.441, -2.831], [-4.615, -0.888, -2.831], [-6.153, 1.776, -2.831], [-1.538, -0.888, -2.831], [-3.077, 1.776, -2.831], [-4.615, 4.441, -2.831], [-1.538, 0.888, -2.204], [-3.077, 3.553, -2.204], [-6.153, -1.776, -2.204], [-1.538, 6.217, -2.204], [-3.077, -1.776, -2.204], [-4.615, 0.888, -2.204], [-6.153, 3.553, -2.204], [-1.538, 0.888, -0.317], [-3.077, 3.553, -0.317], [-6.153, -1.776, -0.317], [-1.538, 6.217, -0.317], [-3.077, -1.776, -0.317], [-4.615, 0.888, -0.317], [-6.153, 3.553, -0.317], [-4.615, -2.664, 0.314], [-6.153, 0.0, 0.314], [-3.077, 0.0, 0.314], [-4.615, 2.664, 0.314], [0.0, 0.0, 0.314], [-1.538, 2.664, 0.314], [-3.077, 5.329, 0.314], [-4.615, -2.664, 2.206], [-6.153, 0.0, 2.206], [-3.077, 0.0, 2.206], [-4.615, 2.664, 2.206], [0.0, 0.0, 2.206], [-1.538, 2.664, 2.206], [-3.077, 5.329, 2.206], [-1.538, 0.888, 2.831], [-3.077, 3.553, 2.831], [-6.153, -1.776, 2.831], [-1.538, 6.217, 2.831], [-3.077, -1.776, 2.831], [-4.615, 0.888, 2.831], [-6.153, 3.553, 2.831], [-1.545, 0.89, 4.719], [-3.074, 3.552, 4.724], [-6.149, -1.771, 4.72], [-1.54, 6.221, 4.725], [-3.079, -1.778, 4.724], [-4.615, 0.889, 4.722], [-6.151, 3.546, 4.719], [-6.153, -3.552, 5.327], [-1.533, 4.445, 5.344], [-4.612, -0.882, 5.355], [-6.15, 1.771, 5.356], [-1.545, -0.884, 5.345], [-3.083, 1.776, 5.355], [-4.615, 4.435, 5.344], [-6.153, -3.551, 7.198], [-4.616, 4.435, 7.236], [-1.531, 4.444, 7.236], [-1.544, -0.881, 7.237], [-3.089, 1.78, 7.259], [-6.149, 1.767, 7.26], [-4.608, -0.877, 7.259], [-3.076, 5.331, 7.833], [-4.625, -2.667, 7.836], [-7.69, 2.678, 7.837], [-1.53, 2.658, 7.837], [-6.151, -0.011, 7.902], [-3.068, 0.01, 7.901], [-4.628, 2.671, 7.902], [-6.144, -5.299, 9.706], [-1.522, 2.641, 9.705], [-4.648, -2.668, 9.703], [-3.08, 5.33, 9.721], [-6.157, -0.045, 9.862], [-3.041, 0.022, 9.861], [-4.656, 2.689, 9.863], [-1.445, -0.905, 10.379], [-1.605, 4.368, 10.38], [-4.649, 4.535, 10.381], [-4.559, -0.946, 10.43], [-6.231, 1.756, 10.431], [-3.058, 1.854, 10.429], [-6.154, -3.551, 10.496], [-3.075, 5.33, 11.992], [-4.134, -2.328, 12.262], [-1.496, 7.417, 12.253], [-2.069, 2.914, 12.258], [-6.155, -3.547, 12.748], [-2.641, 0.13, 13.036], [-6.264, -0.438, 13.03], [-4.948, 2.98, 13.034], [-2.845, -2.244, 14.294], [-2.059, 6.26, 14.294], [-2.781, 3.991, 14.292], [-5.126, -2.61, 14.686], [-1.323, 2.2, 14.691], [-5.852, -4.904, 14.692], [-4.32, -0.528, 15.579], [-5.992, 1.346, 15.582], [-3.533, 1.854, 15.577], [-1.795, -0.295, 16.439], [-4.983, 3.931, 16.436], [-7.052, -0.949, 16.437], [-7.106, 1.798, 17.847], [-2.586, 2.608, 17.846], [-4.139, -1.712, 17.85], [-4.611, 0.896, 18.337], [-6.145, -3.543, 18.343], [-3.071, 5.339, 18.711], [-0.752, -0.413, 20.003], [-3.844, 3.105, 20.021], [-5.388, -1.328, 19.995], [-6.901, 0.461, 20.022], [-2.289, 1.339, 19.995], [-3.861, -3.097, 20.006], [-6.148, 2.689, 19.995], [-1.52, 3.545, 20.004], [-3.081, -0.866, 20.023], [-2.037, 0.007, 22.071], [-5.117, 3.568, 22.071], [-6.662, -0.879, 22.067], [-4.606, 0.901, 22.019], [-6.144, -3.539, 22.03], [-3.067, 5.342, 22.134], [-7.171, 1.797, 22.113], [-2.558, 2.677, 22.113], [-4.094, -1.763, 22.114], [-2.3, 1.34, 24.159], [-3.838, -3.1, 24.174], [-6.912, 0.454, 24.163], [-3.067, -0.872, 24.174], [-6.142, 2.681, 24.163], [-1.528, 3.566, 24.168], [-0.766, -0.429, 24.178], [-3.844, 3.119, 24.174], [-5.381, -1.319, 24.156], [-4.608, 0.897, 25.61], [-6.146, -3.539, 25.613], [-3.065, 5.34, 25.651], [-2.043, 0.012, 26.492], [-5.119, 3.565, 26.49], [-6.657, -0.875, 26.45], [-7.163, 1.797, 27.267], [-2.559, 2.664, 27.266], [-4.096, -1.766, 27.267], [-3.341, 0.433, 28.769], [-4.857, -3.952, 28.778], [-1.77, 4.89, 28.75], [-1.757, -1.32, 28.767], [-4.89, 2.225, 28.775], [-6.402, -2.187, 28.75], [-1.028, 0.926, 28.772], [-4.07, 4.434, 28.775], [-5.648, 0.004, 28.752]]}, "structure_relaxed_in_r2scan": {"lattice_angstrom": [[-1.538, 7.993, 0.0], [-6.153, -5.329, 0.0], [1.044, -1.769, 44.17]], "species": ["La", "La", "La", "Ni", "Ni", "Ni", "Ni", "Ni", "Ni", "Ni", "Ni", "Ni", "Ni", "Ni", "Ni", "Ni", "Ni", "Ni", "Si", "Si", "Si", "Si", "Si", "Si", "Si", "C", "C", "C", "C", "C", "C", "C", "Si", "Si", "Si", "Si", "Si", "Si", "Si", "C", "C", "C", "C", "C", "C", "C", "Si", "Si", "Si", "Si", "Si", "Si", "Si", "C", "C", "C", "C", "C", "C", "C", "Si", "Si", "Si", "Si", "Si", "Si", "Si", "C", "C", "C", "C", "C", "C", "C", "Si", "Si", "Si", "Si", "Si", "Si", "Si", "C", "C", "C", "C", "C", "C", "C", "Si", "Si", "Si", "Si", "Si", "Si", "Si", "C", "C", "C", "C", "C", "C", "C", "Si", "Si", "Si", "Si", "Si", "Si", "Si", "C", "C", "C", "C", "C", "C", "C", "Si", "Si", "Si", "Si", "Si", "Si", "Si", "C", "C", "C", "C", "C", "C", "C", "Si", "Si", "Si", "Si", "Si", "Si", "Si", "Ni", "Ni", "Ni", "Ni", "Ni", "La", "La", "La", "Ni", "Ni", "Ni", "Ni", "Ni", "Ni", "Ni", "Ni", "Ni", "La", "La", "La", "Ni", "Ni", "Ni", "La", "La", "La", "Ni", "Ni", "Ni", "Ni", "Ni", "Ni", "Ni", "Ni", "Ni", "Ni", "Ni", "Ni", "La", "La", "La", "Ni", "Ni", "Ni", "Ni", "Ni", "Ni", "Ni", "Ni", "Ni", "Ni", "Ni", "Ni", "La", "La", "La", "Ni", "Ni", "Ni", "La", "La", "La", "Ni", "Ni", "Ni", "Ni", "Ni", "Ni", "Ni", "Ni", "Ni"], "cartesian_positions_angstrom": [[-0.546, 1.06, -13.322], [-4.963, -0.048, -13.329], [-3.706, 4.314, -13.318], [-1.54, 6.223, -13.227], [-3.092, 1.769, -13.223], [-4.615, -2.647, -13.244], [-1.038, 3.775, -13.212], [-2.365, -0.97, -13.216], [-5.792, 2.512, -13.219], [-2.685, 0.376, -11.108], [-4.485, 2.155, -11.104], [-2.053, 2.814, -11.102], [-6.141, 3.932, -11.099], [-3.422, -1.95, -11.106], [-5.822, -1.985, -11.093], [-6.407, 0.386, -11.037], [-1.746, 7.562, -11.041], [-2.607, 5.352, -11.04], [-4.591, -0.51, -9.884], [-4.301, 4.241, -9.89], [-0.349, 1.599, -9.895], [-6.158, 2.07, -9.695], [-1.275, 4.301, -9.692], [-1.795, -1.045, -9.694], [-3.08, 1.768, -9.519], [-4.611, -0.82, -7.95], [-4.562, 4.407, -7.953], [-6.217, -3.585, -7.956], [-6.163, 1.826, -7.842], [-1.579, -0.921, -7.841], [-1.493, 4.426, -7.84], [-3.076, 1.778, -7.714], [-4.619, -2.664, -7.407], [-6.134, 0.026, -7.241], [-0.033, 0.003, -7.244], [-3.066, 5.299, -7.241], [-3.093, -0.02, -7.184], [-1.512, 2.662, -7.186], [-4.625, 2.69, -7.188], [-4.615, -2.666, -5.432], [-6.146, 0.012, -5.346], [-3.081, -0.011, -5.313], [-4.622, 2.675, -5.316], [-0.012, 0.0, -5.348], [-1.527, 2.666, -5.313], [-3.07, 5.318, -5.346], [-6.14, -3.551, -4.727], [-1.53, 4.445, -4.712], [-4.621, -0.901, -4.727], [-6.159, 1.782, -4.712], [-1.539, -0.896, -4.712], [-3.078, 1.776, -4.707], [-4.623, 4.452, -4.727], [-6.153, -3.553, -2.831], [-1.538, 4.441, -2.831], [-4.615, -0.888, -2.831], [-6.153, 1.776, -2.831], [-1.538, -0.888, -2.831], [-3.077, 1.776, -2.831], [-4.615, 4.441, -2.831], [-1.538, 0.888, -2.204], [-3.077, 3.553, -2.204], [-6.153, -1.776, -2.204], [-1.538, 6.217, -2.204], [-3.077, -1.776, -2.204], [-4.615, 0.888, -2.204], [-6.153, 3.553, -2.204], [-1.538, 0.888, -0.317], [-3.077, 3.553, -0.317], [-6.153, -1.776, -0.317], [-1.538, 6.217, -0.317], [-3.077, -1.776, -0.317], [-4.615, 0.888, -0.317], [-6.153, 3.553, -0.317], [-4.615, -2.664, 0.314], [-6.153, 0.0, 0.314], [-3.077, 0.0, 0.314], [-4.615, 2.664, 0.314], [0.0, 0.0, 0.314], [-1.538, 2.664, 0.314], [-3.077, 5.329, 0.314], [-4.615, -2.664, 2.206], [-6.153, 0.0, 2.206], [-3.077, 0.0, 2.206], [-4.615, 2.664, 2.206], [0.0, 0.0, 2.206], [-1.538, 2.664, 2.206], [-3.077, 5.329, 2.206], [-1.538, 0.888, 2.831], [-3.077, 3.553, 2.831], [-6.153, -1.776, 2.831], [-1.538, 6.217, 2.831], [-3.077, -1.776, 2.831], [-4.615, 0.888, 2.831], [-6.153, 3.553, 2.831], [-1.544, 0.893, 4.716], [-3.073, 3.551, 4.72], [-6.146, -1.776, 4.716], [-1.539, 6.22, 4.721], [-3.079, -1.778, 4.72], [-4.616, 0.891, 4.719], [-6.155, 3.546, 4.716], [-6.154, -3.554, 5.335], [-1.529, 4.441, 5.34], [-4.612, -0.881, 5.353], [-6.151, 1.771, 5.358], [-1.544, -0.882, 5.34], [-3.084, 1.776, 5.357], [-4.617, 4.433, 5.338], [-6.156, -3.553, 7.21], [-4.618, 4.435, 7.22], [-1.526, 4.44, 7.225], [-1.542, -0.879, 7.224], [-3.09, 1.78, 7.258], [-6.15, 1.768, 7.259], [-4.608, -0.879, 7.25], [-3.075, 5.329, 7.809], [-4.621, -2.665, 7.836], [-7.69, 2.67, 7.848], [-1.538, 2.66, 7.845], [-6.15, -0.013, 7.903], [-3.067, 0.007, 7.9], [-4.628, 2.675, 7.904], [-6.143, -5.31, 9.72], [-1.53, 2.647, 9.722], [-4.638, -2.666, 9.701], [-3.078, 5.33, 9.674], [-6.153, -0.04, 9.84], [-3.041, 0.013, 9.835], [-4.645, 2.691, 9.841], [-1.468, -0.926, 10.367], [-1.606, 4.406, 10.361], [-4.625, 4.53, 10.368], [-4.564, -0.93, 10.444], [-6.201, 1.752, 10.438], [-3.078, 1.825, 10.438], [-6.147, -3.549, 10.456], [-3.065, 5.334, 12.091], [-4.118, -2.384, 12.233], [-1.521, 7.471, 12.189], [-1.982, 2.929, 12.164], [-6.127, -3.534, 12.708], [-2.673, 0.059, 13.034], [-6.292, -0.367, 13.028], [-4.845, 2.963, 13.022], [-2.843, -2.239, 14.388], [-2.049, 6.261, 14.368], [-2.773, 3.974, 14.319], [-5.132, -2.596, 14.641], [-1.324, 2.181, 14.603], [-5.821, -4.909, 14.6], [-4.307, -0.511, 15.604], [-5.971, 1.348, 15.614], [-3.524, 1.863, 15.608], [-1.717, -0.145, 16.427], [-5.124, 3.905, 16.409], [-6.962, -1.078, 16.404], [-7.088, 1.769, 17.841], [-2.593, 2.609, 17.845], [-4.106, -1.692, 17.836], [-4.603, 0.894, 18.373], [-6.124, -3.532, 18.427], [-3.066, 5.33, 18.547], [-0.755, -0.426, 20.016], [-3.836, 3.114, 20.044], [-5.372, -1.319, 20.034], [-6.909, 0.457, 20.016], [-2.29, 1.343, 20.005], [-3.838, -3.098, 20.0], [-6.142, 2.679, 20.005], [-1.522, 3.558, 19.996], [-3.062, -0.876, 20.02], [-2.037, 0.015, 22.084], [-5.121, 3.569, 22.084], [-6.663, -0.88, 22.078], [-4.601, 0.898, 22.055], [-6.137, -3.541, 22.07], [-3.061, 5.34, 22.114], [-7.162, 1.792, 22.128], [-2.544, 2.67, 22.132], [-4.078, -1.77, 22.133], [-2.293, 1.34, 24.188], [-3.829, -3.1, 24.201], [-6.907, 0.453, 24.181], [-3.06, -0.873, 24.194], [-6.137, 2.68, 24.187], [-1.522, 3.565, 24.189], [-0.755, -0.432, 24.182], [-3.833, 3.12, 24.177], [-5.37, -1.321, 24.162], [-4.615, 0.899, 25.671], [-6.147, -3.53, 25.679], [-3.056, 5.34, 25.694], [-2.044, 0.018, 26.498], [-5.121, 3.568, 26.502], [-6.657, -0.876, 26.471], [-7.171, 1.8, 27.326], [-2.565, 2.669, 27.328], [-4.081, -1.765, 27.317], [-3.337, 0.432, 28.85], [-4.856, -3.961, 28.846], [-1.761, 4.881, 28.83], [-1.753, -1.328, 28.844], [-4.877, 2.217, 28.845], [-6.394, -2.192, 28.814], [-1.018, 0.922, 28.856], [-4.065, 4.438, 28.836], [-5.646, 0.002, 28.808]]}}], "notes_on_the_results": {"notes": ["in 1 of its 3 cells the two crystals have mixed, so the interface isn't abrupt: the barrier there is that of the mixed layer found, and not of the contact's own crystal and face, and the interface energy includes the heat of that reaction, as far as this thin cell and short search let it go", "the search could add or remove atoms at the chemical potentials given, as if from a reservoir, and the interface energy includes what that gained; had the two crystals been their only source, with pure elements left over, the same cells would give 1.28 J/m², or less if those elements reacted in turn"]}, "run_times": ["structure search with the learned potential PET-MAD, 3 runs (73 to 208 atoms): 620 to 1,434 s each on 16 vCPUs (AMD EPYC).", "r²SCAN relaxation in our DFT code, 3 runs (73 to 208 atoms): 87 to 611 s each on 16 vCPUs (AMD EPYC, Intel Xeon).", "r²SCAN single point in our DFT code (138 atoms): 1,680 s on 16 vCPUs (Intel Xeon).", "r²SCAN single point in our DFT code, 2 runs (73 to 208 atoms): 59 to 552 s each on 16 vCPUs (AMD EPYC)."]}